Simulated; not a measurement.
{"material": "amorphous Ga₀.₇Al₀.₃O₁.₅ on Ge", "family": "amorphous insulators on silicon, germanium and other cubic channels", "design": {"channel": "Ge", "host": "Ga", "guest": "Al", "share": 0.3, "nitrogen": 0}, "what": "one periodic stack of amorphous Ga₀.₇Al₀.₃O₁.₅ and Ge(001), with two interfaces", "formula": "Al18Ga42Ge88O106", "method": "A stack is periodic, with two abrupt interfaces on Ge(001), and has no native oxide, interlayer, hydrogen or fixed charge. The insulator has just enough extra anions to take the electrons of the faces' cut bonds. The insulator was melted and quenched between the faces by the learned potential PET-MAD, with every mass set to 25 u, under restraints that keep the channel whole, its back bonds free of anions, the anions apart and the film unpolarised. Then r²SCAN relaxed it for up to about eight steps at one k-point, with the channel's inner planes held, and lined up the two sides by the potentials at their atoms. The insulator's edges are medians over 6 cells of the glass alone, which PET-MAD quenched and r²SCAN relaxed. They are from PBE0 with 1/ε∞ of exact exchange, in one snapshot of PET-MAD's zero-point and 300 K vibrations. The channel's edges are HSE06's at r²SCAN's lattice, with the valence edge raised as spin–orbit coupling raises r²SCAN's. The code is our DFT code, but for the channel's lattice and spin–orbit shift and the glass's ε∞, which are VASP's.", "check_against_measurements": {"summary": "This method failed its check, against internal photoemission from one group on 12 channels and photoemission from seven groups on silicon. Between channels, a change in the insulator's conduction edge over the channel's valence edge was 0.68 eV off (root mean square), where 0.5 was allowed and predicting no change gives 0.70. A change of insulator was 0.69 eV off for electrons, against 0.64, and 0.87 for holes, against 0.92. Without silica, both were about twice as far off as predicting no change. Against internal photoemission, the conduction edges of insulators other than silica lay 0.5 eV too low on silicon, on average, and 0.5 eV too high on germanium. Barriers for holes were 0.7 eV too high on average, and Al₂O₃'s and HfO₂'s on silicon 0.9 to 2.3 eV too high. Nine of the alloy channels weren't compared, SiGe among them. The channel's gap, which the barrier for electrons subtracts, is unchecked, as are the density, the permittivity and the bonds.", "properties": {}}, "caveats": ["The potential feels no long-range field, and it sets where the ions near the interface end up, and so the interface's dipole. Melting eight pairs again in r²SCAN moved their mean barriers by up to 0.7 eV, and the standard errors leave that out.", "A stack has a gap if r²SCAN gives it over 0.3 eV at its one k-point. The others are averaged in, and the mean is unsound if they are the majority.", "By our own rule, a cell is partly crystallised if its cations' strongest Bragg peak is over half a perfect crystal's. Glassy ones have 0.15 to 0.4 of it, and some lie between.", "The hybrid's gaps of these glasses can miss those of real films by about 2 eV either way. Silica's is 9.9 eV against a measured 8.9 (Afanas'ev and Stesmans, 2000)."], "this_stack": {"electron_barrier_ev": 0.356, "hole_barrier_ev": 4.403, "r2scan_gap_at_one_k_point_ev": 0.476}, "mean_of_all_stacks": {"electron_barrier_ev": 0.744, "hole_barrier_ev": 4.016, "percent_with_a_gap": 100.0}, "partly_crystallised": false, "strongest_bragg_peak_of_the_cations": 0.176, "mean_atom_of_the_channel_faces": {"bonds_to_insulator_anions": 2.062, "bonds_to_insulator_cations": 0.0, "bonds_along_the_face": 0.0, "share_with_under_four_bonds": 0.0}, "largest_force_left_ev_angstrom": 0.051, "quench_ps": 13.8, "structure_from_learned_potential": {"lattice_angstrom": [[11.361, 0.0, 0.0], [0.0, 11.361, 0.0], [0.0, 0.0, 32.801]], "sites_fractional": [["Ge", 0.0089, 0.9993, 0.4355], ["Ge", 0.2689, 0.2544, 0.4367], ["Ge", 0.9773, 0.4717, 0.4341], ["Ge", 0.2827, 0.7608, 0.427], ["Ge", 0.4857, 0.9685, 0.4335], ["Ge", 0.774, 0.2589, 0.4268], ["Ge", 0.481, 0.4745, 0.4404], ["Ge", 0.7569, 0.7837, 0.4379], ["Ge", 0.1274, 0.3678, 0.3927], ["Ge", 0.379, 0.1195, 0.3924], ["Ge", 0.1273, 0.8677, 0.3905], ["Ge", 0.3885, 0.6145, 0.3891], ["Ge", 0.624, 0.376, 0.3925], ["Ge", 0.8825, 0.1158, 0.387], ["Ge", 0.62, 0.8664, 0.3874], ["Ge", 0.8755, 0.6333, 0.3958], ["Ge", 0.0041, 0.2487, 0.3465], ["Ge", 0.2487, 0.001, 0.3481], ["Ge", 0.9985, 0.7473, 0.348], ["Ge", 0.2488, 0.4975, 0.3485], ["Ge", 0.5006, 0.2495, 0.3485], ["Ge", 0.7471, 0.9966, 0.3466], ["Ge", 0.4997, 0.7437, 0.3447], ["Ge", 0.7491, 0.506, 0.3498], ["Ge", 0.125, 0.125, 0.3031], ["Ge", 0.375, 0.375, 0.3031], ["Ge", 0.125, 0.625, 0.3031], ["Ge", 0.375, 0.875, 0.3031], ["Ge", 0.625, 0.125, 0.3031], ["Ge", 0.875, 0.375, 0.3031], ["Ge", 0.625, 0.625, 0.3031], ["Ge", 0.875, 0.875, 0.3031], ["Ge", 0.0, 0.0, 0.2598], ["Ge", 0.25, 0.25, 0.2598], ["Ge", 0.0, 0.5, 0.2598], ["Ge", 0.25, 0.75, 0.2598], ["Ge", 0.5, 0.0, 0.2598], ["Ge", 0.75, 0.25, 0.2598], ["Ge", 0.5, 0.5, 0.2598], ["Ge", 0.75, 0.75, 0.2598], ["Ge", 0.125, 0.375, 0.2165], ["Ge", 0.375, 0.125, 0.2165], ["Ge", 0.125, 0.875, 0.2165], ["Ge", 0.375, 0.625, 0.2165], ["Ge", 0.625, 0.375, 0.2165], ["Ge", 0.875, 0.125, 0.2165], ["Ge", 0.625, 0.875, 0.2165], ["Ge", 0.875, 0.625, 0.2165], ["Ge", 0.0, 0.25, 0.1732], ["Ge", 0.25, 0.0, 0.1732], ["Ge", 0.0, 0.75, 0.1732], ["Ge", 0.25, 0.5, 0.1732], ["Ge", 0.5, 0.25, 0.1732], ["Ge", 0.75, 0.0, 0.1732], ["Ge", 0.5, 0.75, 0.1732], ["Ge", 0.75, 0.5, 0.1732], ["Ge", 0.125, 0.125, 0.1299], ["Ge", 0.375, 0.375, 0.1299], ["Ge", 0.125, 0.625, 0.1299], ["Ge", 0.375, 0.875, 0.1299], ["Ge", 0.625, 0.125, 0.1299], ["Ge", 0.875, 0.375, 0.1299], ["Ge", 0.625, 0.625, 0.1299], ["Ge", 0.875, 0.875, 0.1299], ["Ge", 0.0074, 0.9924, 0.0882], ["Ge", 0.2521, 0.2508, 0.085], ["Ge", 0.9968, 0.5021, 0.085], ["Ge", 0.2619, 0.7423, 0.087], ["Ge", 0.4962, 0.0054, 0.0847], ["Ge", 0.7549, 0.2471, 0.0838], ["Ge", 0.5056, 0.4967, 0.0857], ["Ge", 0.746, 0.7594, 0.0857], ["Ge", 0.122, 0.3723, 0.042], ["Ge", 0.384, 0.1376, 0.0394], ["Ge", 0.145, 0.8769, 0.0478], ["Ge", 0.3713, 0.6077, 0.0411], ["Ge", 0.6362, 0.3824, 0.0403], ["Ge", 0.8813, 0.1072, 0.0442], ["Ge", 0.6176, 0.8829, 0.0402], ["Ge", 0.888, 0.65, 0.0443], ["Ge", 0.0267, 0.214, 0.0021], ["Ge", 0.2438, 0.0143, 0.0017], ["Ge", 0.0531, 0.7379, 0.0023], ["Ge", 0.238, 0.4878, 0.9935], ["Ge", 0.4846, 0.2926, 0.9952], ["Ge", 0.7576, 0.993, 0.9964], ["Ge", 0.5113, 0.7275, 0.0002], ["Ge", 0.7529, 0.5392, 0.0023], ["O", 0.8105, 0.1995, 0.6709], ["Al", 0.2835, 0.2481, 0.8761], ["Ga", 0.6989, 0.209, 0.8397], ["O", 0.3629, 0.1809, 0.7431], ["O", 0.5697, 0.5957, 0.8174], ["O", 0.9629, 0.8968, 0.8303], ["Al", 0.8508, 0.4808, 0.6993], ["O", 0.3137, 0.6083, 0.6937], ["O", 0.8094, 0.925, 0.4556], ["O", 0.2948, 0.6148, 0.7852], ["O", 0.3809, 0.9087, 0.875], ["O", 0.8497, 0.6329, 0.7111], ["O", 0.9167, 0.8707, 0.6744], ["Ga", 0.0484, 0.3195, 0.5607], ["Ga", 0.2696, 0.9987, 0.9088], ["Ga", 0.2659, 0.9247, 0.6771], ["Al", 0.87, 0.3718, 0.7875], ["Ga", 0.8034, 0.9287, 0.7111], ["O", 0.3767, 0.8669, 0.4506], ["Ga", 0.2494, 0.9446, 0.5855], ["Ga", 0.2703, 0.4683, 0.5842], ["O", 0.6747, 0.8232, 0.7102], ["O", 0.9951, 0.4694, 0.5719], ["Ga", 0.3094, 0.2158, 0.5446], ["O", 0.5439, 0.678, 0.655], ["O", 0.0285, 0.4995, 0.4834], ["Al", 0.4347, 0.699, 0.6913], ["Ga", 0.4661, 0.0638, 0.6115], ["O", 0.1292, 0.2794, 0.8791], ["Ga", 0.1251, 0.11, 0.5027], ["O", 0.717, 0.5666, 0.8916], ["O", 0.9986, 0.6955, 0.6243], ["O", 0.8664, 0.9791, 0.598], ["O", 0.0392, 0.098, 0.8283], ["Al", 0.1192, 0.9502, 0.8331], ["O", 0.8041, 0.8718, 0.9675], ["Ga", 0.0738, 0.3234, 0.7277], ["O", 0.4491, 0.155, 0.6579], ["O", 0.3681, 0.3904, 0.9844], ["O", 0.8639, 0.3717, 0.4476], ["O", 0.9111, 0.0165, 0.9127], ["Ga", 0.4226, 0.2632, 0.7904], ["O", 0.4653, 0.7482, 0.949], ["Ga", 0.1744, 0.1918, 0.641], ["O", 0.9078, 0.4423, 0.6508], ["Al", 0.9181, 0.8663, 0.9312], ["Ga", 0.5941, 0.3717, 0.6871], ["Al", 0.6656, 0.152, 0.7598], ["O", 0.6945, 0.486, 0.7026], ["O", 0.431, 0.4283, 0.5834], ["O", 0.1418, 0.6179, 0.9886], ["O", 0.5614, 0.7543, 0.8814], ["Ga", 0.894, 0.5675, 0.6103], ["Ga", 0.9652, 0.8636, 0.6205], ["O", 0.8247, 0.2096, 0.88], ["Al", 0.4783, 0.1461, 0.7094], ["Ga", 0.2293, 0.0911, 0.7547], ["Ga", 0.1484, 0.6747, 0.6492], ["O", 0.0473, 0.2227, 0.6061], ["Al", 0.8609, 0.5788, 0.9128], ["O", 0.9025, 0.8542, 0.7513], ["O", 0.2852, 0.2445, 0.8218], ["O", 0.1367, 0.9519, 0.8853], ["O", 0.0282, 0.9671, 0.4941], ["Ga", 0.9754, 0.5725, 0.5277], ["O", 0.0664, 0.2458, 0.6799], ["O", 0.5564, 0.2777, 0.9479], ["O", 0.3331, 0.1414, 0.9067], ["O", 0.4604, 0.4067, 0.7708], ["Ga", 0.8258, 0.9321, 0.7949], ["O", 0.7311, 0.1783, 0.4687], ["Al", 0.4457, 0.3095, 0.6235], ["O", 0.0786, 0.9145, 0.585], ["Al", 0.306, 0.5119, 0.8956], ["O", 0.4075, 0.9275, 0.5962], ["Ga", 0.7143, 0.9544, 0.5786], ["Ga", 0.5337, 0.8741, 0.7379], ["O", 0.1999, 0.4585, 0.9374], ["O", 0.8909, 0.7321, 0.8982], ["O", 0.2645, 0.2054, 0.4895], ["O", 0.0387, 0.8155, 0.9572], ["O", 0.8464, 0.5179, 0.9607], ["Al", 0.4709, 0.5248, 0.5421], ["O", 0.8392, 0.6224, 0.5534], ["O", 0.4435, 0.4071, 0.6714], ["O", 0.5102, 0.5089, 0.4914], ["O", 0.4059, 0.8495, 0.7014], ["O", 0.075, 0.6986, 0.5321], ["Ga", 0.9084, 0.0687, 0.859], ["O", 0.2437, 0.8523, 0.5344], ["O", 0.9682, 0.2622, 0.9509], ["O", 0.7751, 0.0374, 0.7509], ["Al", 0.2139, 0.6604, 0.8343], ["O", 0.7631, 0.035, 0.5327], ["O", 0.7101, 0.7155, 0.4832], ["Ga", 0.0652, 0.3698, 0.9199], ["O", 0.9696, 0.4813, 0.8923], ["O", 0.7463, 0.1198, 0.9651], ["Ga", 0.1136, 0.2411, 0.8199], ["Ga", 0.2866, 0.4453, 0.6737], ["Ga", 0.6054, 0.7541, 0.8278], ["O", 0.2087, 0.3489, 0.5526], ["O", 0.6063, 0.3157, 0.6327], ["O", 0.4732, 0.5252, 0.9153], ["O", 0.3153, 0.6687, 0.8799], ["O", 0.7654, 0.0409, 0.8327], ["O", 0.2791, 0.3157, 0.6345], ["Ga", 0.6853, 0.6577, 0.6931], ["O", 0.4957, 0.8445, 0.7952], ["Ga", 0.2423, 0.697, 0.5195], ["O", 0.632, 0.0552, 0.6117], ["Ga", 0.6779, 0.4913, 0.8419], ["Al", 0.4136, 0.7775, 0.8994], ["O", 0.0131, 0.3722, 0.8117], ["O", 0.6211, 0.3487, 0.8618], ["Ga", 0.2117, 0.5961, 0.7379], ["O", 0.1902, 0.5127, 0.8543], ["Ga", 0.6243, 0.682, 0.6081], ["O", 0.2281, 0.8088, 0.6408], ["Al", 0.7159, 0.032, 0.4814], ["O", 0.7621, 0.7851, 0.8173], ["O", 0.4313, 0.2001, 0.5802], ["O", 0.1868, 0.9788, 0.7198], ["Ga", 0.9123, 0.7451, 0.8415], ["Ga", 0.3507, 0.8952, 0.8197], ["O", 0.6776, 0.802, 0.5716], ["O", 0.235, 0.6688, 0.466], ["Al", 0.8532, 0.1588, 0.9301], ["O", 0.3254, 0.5891, 0.5481], ["O", 0.5635, 0.1754, 0.8037], ["O", 0.5983, 0.2427, 0.7207], ["O", 0.0314, 0.6433, 0.8261], ["O", 0.8257, 0.2371, 0.5897], ["O", 0.3001, 0.9384, 0.96], ["O", 0.2356, 0.0443, 0.6371], ["Ga", 0.5145, 0.3678, 0.9056], ["O", 0.1069, 0.1193, 0.4459], ["O", 0.1855, 0.4405, 0.7199], ["Ga", 0.0783, 0.86, 0.532], ["O", 0.1184, 0.2102, 0.7631], ["O", 0.5931, 0.6059, 0.5594], ["O", 0.2146, 0.0846, 0.5514], ["O", 0.3716, 0.3682, 0.448], ["O", 0.9242, 0.3941, 0.7363], ["O", 0.1345, 0.1156, 0.9822], ["O", 0.1016, 0.6816, 0.7075], ["O", 0.7715, 0.2534, 0.7889], ["O", 0.7572, 0.6355, 0.6353], ["O", 0.8133, 0.4906, 0.814], ["Al", 0.7092, 0.6867, 0.534], ["Al", 0.0382, 0.4956, 0.8439], ["Ga", 0.9583, 0.7507, 0.7141], ["O", 0.5538, 0.0327, 0.7342], ["Ga", 0.59, 0.6343, 0.9207], ["Ga", 0.9314, 0.2721, 0.6441], ["O", 0.5233, 0.66, 0.7343], ["O", 0.2038, 0.5311, 0.6305], ["O", 0.5675, 0.9951, 0.4775], ["O", 0.3681, 0.3725, 0.8819], ["Ga", 0.7108, 0.1948, 0.6271], ["O", 0.9971, 0.1955, 0.5271], ["Ga", 0.8871, 0.1157, 0.5599], ["O", 0.6365, 0.6337, 0.9777], ["O", 0.2497, 0.0155, 0.8046], ["O", 0.2069, 0.8099, 0.8204], ["Ga", 0.4614, 0.5619, 0.7758]]}, "structure_after_r2scan": {"lattice_angstrom": [[11.361, 0.0, 0.0], [0.0, 11.361, 0.0], [0.0, 0.0, 32.801]], "sites_fractional": [["Ge", 0.9937, 0.9999, 0.4327], ["Ge", 0.2638, 0.2563, 0.4355], ["Ge", 0.9715, 0.4698, 0.4342], ["Ge", 0.2749, 0.7629, 0.4257], ["Ge", 0.4809, 0.9652, 0.4321], ["Ge", 0.767, 0.2578, 0.4255], ["Ge", 0.4722, 0.4753, 0.4392], ["Ge", 0.7542, 0.7809, 0.4359], ["Ge", 0.1213, 0.3677, 0.393], ["Ge", 0.3756, 0.1195, 0.3929], ["Ge", 0.1206, 0.8705, 0.3907], ["Ge", 0.3816, 0.6164, 0.3888], ["Ge", 0.6172, 0.3753, 0.3929], ["Ge", 0.8746, 0.1184, 0.3848], ["Ge", 0.6158, 0.8649, 0.3867], ["Ge", 0.8755, 0.6329, 0.3956], ["Ge", 0.0023, 0.248, 0.3456], ["Ge", 0.247, 0.0005, 0.3478], ["Ge", 0.9978, 0.7471, 0.3471], ["Ge", 0.2458, 0.4956, 0.3478], ["Ge", 0.4976, 0.2482, 0.3478], ["Ge", 0.7439, 0.9943, 0.3452], ["Ge", 0.497, 0.7412, 0.3438], ["Ge", 0.7466, 0.5042, 0.3498], ["Ge", 0.125, 0.125, 0.3031], ["Ge", 0.375, 0.375, 0.3031], ["Ge", 0.125, 0.625, 0.3031], ["Ge", 0.375, 0.875, 0.3031], ["Ge", 0.625, 0.125, 0.3031], ["Ge", 0.875, 0.375, 0.3031], ["Ge", 0.625, 0.625, 0.3031], ["Ge", 0.875, 0.875, 0.3031], ["Ge", 0.0, 0.0, 0.2598], ["Ge", 0.25, 0.25, 0.2598], ["Ge", 0.0, 0.5, 0.2598], ["Ge", 0.25, 0.75, 0.2598], ["Ge", 0.5, 0.0, 0.2598], ["Ge", 0.75, 0.25, 0.2598], ["Ge", 0.5, 0.5, 0.2598], ["Ge", 0.75, 0.75, 0.2598], ["Ge", 0.125, 0.375, 0.2165], ["Ge", 0.375, 0.125, 0.2165], ["Ge", 0.125, 0.875, 0.2165], ["Ge", 0.375, 0.625, 0.2165], ["Ge", 0.625, 0.375, 0.2165], ["Ge", 0.875, 0.125, 0.2165], ["Ge", 0.625, 0.875, 0.2165], ["Ge", 0.875, 0.625, 0.2165], ["Ge", 0.0, 0.25, 0.1732], ["Ge", 0.25, 0.0, 0.1732], ["Ge", 0.0, 0.75, 0.1732], ["Ge", 0.25, 0.5, 0.1732], ["Ge", 0.5, 0.25, 0.1732], ["Ge", 0.75, 0.0, 0.1732], ["Ge", 0.5, 0.75, 0.1732], ["Ge", 0.75, 0.5, 0.1732], ["Ge", 0.125, 0.125, 0.1299], ["Ge", 0.375, 0.375, 0.1299], ["Ge", 0.125, 0.625, 0.1299], ["Ge", 0.375, 0.875, 0.1299], ["Ge", 0.625, 0.125, 0.1299], ["Ge", 0.875, 0.375, 0.1299], ["Ge", 0.625, 0.625, 0.1299], ["Ge", 0.875, 0.875, 0.1299], ["Ge", 0.0045, 0.9954, 0.0885], ["Ge", 0.2498, 0.2518, 0.085], ["Ge", 0.9943, 0.5034, 0.0855], ["Ge", 0.2585, 0.7449, 0.0872], ["Ge", 0.4935, 0.0072, 0.0853], ["Ge", 0.7521, 0.2487, 0.0842], ["Ge", 0.5031, 0.4985, 0.0857], ["Ge", 0.745, 0.7604, 0.0859], ["Ge", 0.1169, 0.3732, 0.0419], ["Ge", 0.3791, 0.1374, 0.0387], ["Ge", 0.138, 0.8769, 0.0475], ["Ge", 0.3659, 0.6088, 0.0413], ["Ge", 0.6308, 0.3814, 0.0396], ["Ge", 0.8763, 0.1087, 0.0442], ["Ge", 0.6134, 0.8835, 0.0407], ["Ge", 0.884, 0.649, 0.0438], ["Ge", 0.0207, 0.2143, 0.0024], ["Ge", 0.2366, 0.0152, 0.002], ["Ge", 0.047, 0.7388, 0.0016], ["Ge", 0.2328, 0.4895, 0.9945], ["Ge", 0.4775, 0.2943, 0.9952], ["Ge", 0.7513, 0.9938, 0.9976], ["Ge", 0.5042, 0.7296, 0.0016], ["Ge", 0.7443, 0.5407, 0.0031], ["O", 0.791, 0.1966, 0.669], ["Al", 0.2704, 0.2553, 0.8749], ["Ga", 0.6845, 0.2141, 0.8399], ["O", 0.3497, 0.1836, 0.7428], ["O", 0.5534, 0.6008, 0.8171], ["O", 0.9487, 0.8999, 0.8299], ["Al", 0.8319, 0.4818, 0.6985], ["O", 0.2988, 0.6077, 0.694], ["O", 0.8099, 0.9244, 0.4526], ["O", 0.2773, 0.6187, 0.785], ["O", 0.368, 0.9134, 0.8757], ["O", 0.8337, 0.634, 0.7096], ["O", 0.9018, 0.871, 0.6745], ["Ga", 0.0309, 0.3211, 0.5589], ["Ga", 0.2569, 0.006, 0.909], ["Ga", 0.2491, 0.9285, 0.6761], ["Al", 0.854, 0.3773, 0.7874], ["Ga", 0.788, 0.9299, 0.7111], ["O", 0.3696, 0.8671, 0.45], ["Ga", 0.2292, 0.946, 0.5841], ["Ga", 0.2526, 0.4702, 0.5828], ["O", 0.6593, 0.8252, 0.7084], ["O", 0.9792, 0.4707, 0.5718], ["Ga", 0.2916, 0.215, 0.5434], ["O", 0.5269, 0.68, 0.6545], ["O", 0.017, 0.4887, 0.4854], ["Al", 0.4164, 0.7029, 0.6904], ["Ga", 0.4473, 0.0625, 0.6109], ["O", 0.1161, 0.286, 0.8779], ["Ga", 0.1089, 0.1102, 0.5005], ["O", 0.703, 0.5719, 0.8913], ["O", 0.9797, 0.6949, 0.6239], ["O", 0.8476, 0.9789, 0.5988], ["O", 0.0224, 0.103, 0.8279], ["Al", 0.1038, 0.9556, 0.8332], ["O", 0.7936, 0.8731, 0.9675], ["Ga", 0.0547, 0.3241, 0.7265], ["O", 0.4329, 0.1515, 0.6579], ["O", 0.3607, 0.3912, 0.9833], ["O", 0.8538, 0.3737, 0.4456], ["O", 0.8971, 0.0189, 0.9128], ["Ga", 0.4086, 0.269, 0.7894], ["O", 0.4563, 0.7509, 0.9501], ["Ga", 0.154, 0.1931, 0.6401], ["O", 0.8861, 0.4422, 0.6497], ["Al", 0.9068, 0.8681, 0.9314], ["Ga", 0.5765, 0.3717, 0.6863], ["Al", 0.6516, 0.1549, 0.7599], ["O", 0.6754, 0.4893, 0.7009], ["O", 0.4129, 0.4276, 0.5824], ["O", 0.1433, 0.6244, 0.9878], ["O", 0.547, 0.7581, 0.8818], ["Ga", 0.8754, 0.5678, 0.609], ["Ga", 0.9475, 0.864, 0.6202], ["O", 0.8098, 0.2126, 0.8808], ["Al", 0.4641, 0.1435, 0.7093], ["Ga", 0.215, 0.0962, 0.7547], ["Ga", 0.1286, 0.6744, 0.6487], ["O", 0.0288, 0.2261, 0.6051], ["Al", 0.8472, 0.5814, 0.9126], ["O", 0.8847, 0.8542, 0.7513], ["O", 0.2707, 0.2498, 0.8206], ["O", 0.1234, 0.9624, 0.885], ["O", 0.0169, 0.9669, 0.4931], ["Ga", 0.9573, 0.5707, 0.5266], ["O", 0.0445, 0.2449, 0.6791], ["O", 0.5457, 0.2787, 0.9469], ["O", 0.3215, 0.148, 0.9051], ["O", 0.4425, 0.4134, 0.7692], ["Ga", 0.811, 0.9361, 0.7951], ["O", 0.7311, 0.1747, 0.468], ["Al", 0.4269, 0.3095, 0.6227], ["O", 0.0594, 0.9123, 0.584], ["Al", 0.294, 0.517, 0.8959], ["O", 0.3857, 0.926, 0.5973], ["Ga", 0.699, 0.9538, 0.5766], ["Ga", 0.5165, 0.8712, 0.7377], ["O", 0.1896, 0.4593, 0.9373], ["O", 0.8782, 0.7349, 0.8978], ["O", 0.2509, 0.2047, 0.4884], ["O", 0.0283, 0.8159, 0.9565], ["O", 0.8332, 0.52, 0.9601], ["Al", 0.4539, 0.5235, 0.5405], ["O", 0.8213, 0.6204, 0.5531], ["O", 0.4267, 0.408, 0.6702], ["O", 0.5013, 0.5121, 0.4906], ["O", 0.3891, 0.8538, 0.6998], ["O", 0.0558, 0.698, 0.5291], ["Ga", 0.8932, 0.0728, 0.8595], ["O", 0.2263, 0.8489, 0.5348], ["O", 0.9596, 0.2628, 0.9508], ["O", 0.7605, 0.0398, 0.7506], ["Al", 0.2005, 0.665, 0.8348], ["O", 0.7555, 0.0292, 0.531], ["O", 0.7072, 0.7172, 0.4824], ["Ga", 0.0536, 0.3733, 0.9203], ["O", 0.9567, 0.4841, 0.8922], ["O", 0.7362, 0.1213, 0.9664], ["Ga", 0.0975, 0.2457, 0.8195], ["Ga", 0.2701, 0.4463, 0.6731], ["Ga", 0.5893, 0.7591, 0.8284], ["O", 0.1916, 0.348, 0.5527], ["O", 0.5876, 0.3139, 0.632], ["O", 0.4606, 0.5293, 0.9157], ["O", 0.3035, 0.6735, 0.8801], ["O", 0.7513, 0.0462, 0.8323], ["O", 0.2611, 0.3151, 0.6351], ["Ga", 0.673, 0.6618, 0.6898], ["O", 0.4794, 0.8487, 0.7958], ["Ga", 0.2243, 0.6956, 0.5174], ["O", 0.6128, 0.0544, 0.6088], ["Ga", 0.6614, 0.4969, 0.8421], ["Al", 0.4004, 0.7829, 0.901], ["O", 0.9977, 0.378, 0.8112], ["O", 0.6068, 0.3533, 0.8615], ["Ga", 0.1955, 0.5956, 0.7376], ["O", 0.1771, 0.5183, 0.8546], ["Ga", 0.6044, 0.6842, 0.6067], ["O", 0.2061, 0.8095, 0.6418], ["Al", 0.7132, 0.0282, 0.479], ["O", 0.746, 0.7909, 0.8178], ["O", 0.4109, 0.199, 0.5802], ["O", 0.1735, 0.9855, 0.7191], ["Ga", 0.8972, 0.7482, 0.8412], ["Ga", 0.3353, 0.9004, 0.8207], ["O", 0.6594, 0.8019, 0.5701], ["O", 0.2241, 0.6689, 0.4643], ["Al", 0.8407, 0.1617, 0.9311], ["O", 0.3078, 0.5878, 0.5464], ["O", 0.5492, 0.1816, 0.8032], ["O", 0.5827, 0.2428, 0.7203], ["O", 0.0165, 0.6465, 0.8257], ["O", 0.8073, 0.2349, 0.5884], ["O", 0.2893, 0.9413, 0.959], ["O", 0.2141, 0.0455, 0.636], ["Ga", 0.4999, 0.3715, 0.9061], ["O", 0.0865, 0.1232, 0.4447], ["O", 0.167, 0.441, 0.719], ["Ga", 0.0613, 0.8592, 0.5306], ["O", 0.1034, 0.2146, 0.7626], ["O", 0.5748, 0.606, 0.5587], ["O", 0.197, 0.0837, 0.5501], ["O", 0.3617, 0.371, 0.4493], ["O", 0.906, 0.3962, 0.7357], ["O", 0.1271, 0.116, 0.9821], ["O", 0.0834, 0.6788, 0.7073], ["O", 0.7575, 0.257, 0.7888], ["O", 0.7393, 0.6402, 0.6337], ["O", 0.7949, 0.4962, 0.8129], ["Al", 0.6918, 0.6852, 0.5325], ["Al", 0.0261, 0.4995, 0.8441], ["Ga", 0.9421, 0.7515, 0.7143], ["O", 0.5386, 0.0309, 0.7348], ["Ga", 0.5772, 0.639, 0.922], ["Ga", 0.9108, 0.2721, 0.6425], ["O", 0.5012, 0.6721, 0.7352], ["O", 0.1898, 0.5337, 0.6298], ["O", 0.566, 0.9883, 0.4759], ["O", 0.3562, 0.3792, 0.8801], ["Ga", 0.6911, 0.1927, 0.6252], ["O", 0.9819, 0.1955, 0.5264], ["Ga", 0.8729, 0.1146, 0.5588], ["O", 0.6263, 0.6349, 0.9786], ["O", 0.2339, 0.0191, 0.8042], ["O", 0.1922, 0.8146, 0.8216], ["Ga", 0.4443, 0.5686, 0.7758]]}, "definitions": "The barrier for holes is the channel's valence edge less the insulator's, and that for electrons is the insulator's conduction edge less the channel's. By our own rule, the glass's valence edge passes over one filled level for every 20 anions, which in oxides usually puts it 0.2 to 0.7 eV under the highest, and with nitrogen can put it further. Its conduction edge passes over up to as many empty levels that are spread over fewer than ten atoms.", "run_times": ["r²SCAN and HSE06 on the channel's crystal in our DFT code (8 atoms): 44 s on 16 vCPUs (Intel Xeon).", "melt, quench and vibrations of the glass with PET-MAD, 6 runs (125 atoms): 1,262 to 3,240 s each on 4 vCPUs (AMD EPYC, Intel Xeon).", "r²SCAN relaxation of the glass in our DFT code, 6 runs (125 atoms): 113 to 561 s each on 16 vCPUs (AMD EPYC, Intel Xeon).", "levels of the glass in our DFT code, once with HSE06 and twice with dielectric-dependent PBE0, 6 runs (125 atoms): 274 to 1,217 s each on 16 vCPUs (AMD EPYC, Intel Xeon).", "melt and quench of the insulator on the channel with PET-MAD, 10 runs (254 atoms): 747 to 1,841 s each on 16 vCPUs (AMD EPYC, Intel Xeon).", "r²SCAN relaxation of the stack in our DFT code, 10 runs (254 atoms): 224 to 431 s each on 16 vCPUs (AMD EPYC, Intel Xeon)."]}